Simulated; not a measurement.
{"film": "Ru", "face": "Ru(10-15)", "precursor": "Ru(dmbd)(CO)3", "co_reactants": ["NH3"], "abbreviations": {"dmbd": "2,3-dimethylbutadiene, C6H10"}, "about": "A calculated cycle of thermal atomic layer deposition (ALD), in growth on one face of the film itself, so it says nothing of nucleation on another material. Its values are calculated, and use a measurement only where they say so. The precursor and the process may never have been tried, and volatility wasn't calculated. * marks an adsorbed species, (g) a gas and (s) a solid. Formulas show which atoms are joined, and no multiple bonds.", "caveat": "In rev-vdW-DF2's tests of this slab with Cl, CO and an adatom, a finer k-mesh than the energies' moved an energy of adsorption by up to 0.01 eV (0.6%), a wider cell (where the site was the same) by 0.01 eV (0.6%), and more held layers by 0.13 eV (7.0%), where the percentages are of those energies' mean size.", "series": ["Thermal ALD on Ru(10-15) with NH3, in which the metal's precursor changes", "Thermal ALD on Ru(10-15) from Ru(dmbd)(CO)3, in which the co-reactant changes", "Thermal ALD from Ru(dmbd)(CO)3 and NH3, in which the film or its face changes"], "conditions": "Ru(dmbd)(CO)3 at 10 Pa for 2 s, then NH3 at 100 Pa for 10 s, each followed by 5 s in vacuum.", "method": {"slab": "The slab was cut from the crystal at rev-vdW-DF2's lattice (a = 2.711, c = 4.276 Å), and is 7.2 Å thick, with its lowest 50% of atoms held. It has narrow (0001) terraces, between steps of both close-packed sorts.", "dft": "Plane-wave PAW DFT in our DFT code. Each adsorbed fragment and each step was calculated alone on a slab about 11 to 14 Å wide. Learned potentials proposed poses and paths, and rev-vdW-DF2 gave the structures and the adsorbates' harmonic vibrations. r²SCAN+rVV10, optB88-vdW and RPBE are single points on those. optB88-vdW is close kin to rev-vdW-DF2, so their agreement shows little. RPBE has no dispersion, and can leave a molecule unbound on those structures, which acts as a false barrier to its landing, so its kinetics means little for bulky precursors.", "network": "The steps were listed by rule: the loss of each ligand, the scissions of small fragments, chosen transfers of H and of ligands, and the ways to volatile products. A step outside that list may be faster. A metal complex or silane that any of our cycles doses is taken only in the pose in which it lands, even where a step makes it on the face. Some have a form that is lower by 0.2 to about 2 eV, so such a step can be far too slow. A larger ligand breaks down only by the one or two routes that a rough search with the learned potential PET-MAD found easiest, and takes H in one order. That choice matters: for one Ru precursor, adding other cycles' carbon fragments cut the growth 7 to 600 times, and the precursor's own deposition thousands of times.", "rates": "Harmonic transition-state theory, on the adsorbates' own modes less a saddle's lowest, with those under 50 cm⁻¹ raised to that, and ideal gases with their full entropy. There's no tunnelling, and equivalent paths count once. Diffusion and a molecule's landing in its adsorbed state are assumed to have no barrier. An atom joins or leaves a solid, with no barrier, as a bare adatom. On a flat face a lone one usually lies well above the solid, so the last ligand may leave more easily at a real step or island. A metal atom can also do so with one of the face's O, as at a kink, and in a further run with one halogen. Either can give etching, which may or may not be real. Where DFT's layers of a compound film's own elements, or of Al or Zn, gather into islands, atoms also pass straight between those and the solids, which can speed etching as well as growth, though a step's values are a lone adatom's. Other atoms first have to leave theirs.", "simulation": "Our own mean-field rate equations, with 15 sites a nm² and nothing fitted to measurements, ran from the clean face for up to 100 cycles. Residues can go on building up for thousands, so even a growth that isn't marked as still changing may later fall, or stop. By-products never return, one with a metal, Si or B but no C or H leaves no faster than its vapour pressure in that functional allows (where it isn't also a reactant, and the calculated solids and 100 Pa of O2 can make it up; RPBE's is often many powers of ten above the others', and can give false etching), and the face keeps its structure. In a cycle, residues stay on top and block the face, and a solid that their chemical potentials favour is only noted. The precursor was also run by itself, on the steps that all its cycles on this face share, and once more with its metal's carbides, nitrides, oxides and phosphides free to grow and one atomic layer of the film within reach. Any carbon of its own can also become graphite, with no barrier, in a third such run, and in no other. In those three its own O, and its N except on a nitride, are crowded as its other fragments are. No other solid has a surface of its own, so the model can miss the growth of an oxide that ends a real window. The cycles ended sooner only where they repeated exactly, or were very slow to integrate. Any others are marked as still changing if their deposit varied by over 5% plus 0.005 atoms a nm² in the last 30, unless they swing. A swing's mean can depend on the time steps. Bare foreign adatoms that are under 1e-20 a site name no solid, unless the face also holds islands of them, or bare carbon chains.", "crowding": "A fragment's binding weakens as in DFT's layers of it, or of one with the same two or more atoms other than H, and steeply beyond the densest, which a small cell can make too sharp for a large ligand. Any other, and NH3, is raised by the layer's spreading pressure times its van der Waals footprint, and if it's volatile by at most its binding. Any attraction in DFT's layers is left out, unless single atoms gather into islands. A gas with a calculated vapour pressure counts as volatile above 1e-4 Pa, a sharp switch that can itself start or stop the growth. Only this cycle's own layers lend their curves, so another cycle on this face may crowd the same fragment differently. A molecule that may lie on top of the layer takes almost no room, so one that evaporates slowly can pile up past a layer. A metal complex's saddle is raised as its reactants are, and any other by the mean of its two sides. There are no hydrogen bonds between unlike species, so NH3 and H2O are hindered too much. In 5678 of our rev-vdW-DF2 calculations of a fragment or a saddle in a layer of another, made after this rule was chosen, the mean rise was 0.52 eV, and 0.80 eV by this rule, whose mean error was 0.50 eV (77% of the rises' mean size). 40% of those layers were of O, CO, Cl or F, and 75% on pure metals. A full layer can jam, since a step's products need their whole size in it, which can give a false lack of growth. Growth can be very sensitive to those sizes: making one residue 7% smaller cut one cycle's a hundredfold, and giving fragments that differ only in H their own sizes, in place of one, moved some onsets by over 200 K, in several functionals alike. The model also assumes that H crowds only H, that bare metal atoms crowd only each other, that a co-reactant's own O, N, halogen, Si, B, Al or Zn species crowd only each other (but for O beside a halide or oxide precursor), and that all the rest crowd each other. In DFT's layers those groups do crowd each other. The assumption stands in for a real layer's defects and for reactions on top of it, so the groups' amounts can add up to more than a real face holds. One further run has a single group. Where a layer was calculated in two cells, and its lone fragment binds more strongly in the wider one than in the narrower, that gain is left out, as is any smaller repulsion."}, "checks_against_measurements": ["This model missed our pass mark against published processes (70% of each outcome right, and temperatures within 50 K, better than guessing their median and 75% in order). So did an earlier version, whose cases guided its changes. It ran at its own doses, on flat faces, and is fitted to no case, but wasn't built blind to any. Growth counted, self-limited or not, at any temperature that the paper tried, unless one foreign solid stayed favoured. The figures are rev-vdW-DF2's. Its new cases are too few for a pass. Of 6 processes that grew the metal, it grew it in 3, but all of those are just old cases with one more dose. In 6 that grew an oxide or a nitride, it grew no metal, but nothing else either. For 7 precursors, its temperatures of decomposition were a mean 219 K from the published ones (42% of the absolute temperature; +162 K with its sign), or 120 K (23%; +40 K) if their carbon can become graphite, against 85 K for guessing their median. Many of the published ones are only upper bounds, and one is disputed. On the old cases, which are no test of the changes, it grew the metal in 19 of the 24 that did (RPBE in 4, and rev-vdW-DF2 in 2 if every adsorbate crowds every other), and wrongly in 3 of the 11 that didn't. It was off by 78 K (16%; +58 K) in 18 lowest reported temperatures of growth, against 47 K for guessing, and by 267 K (50%; +255 K) in 8 of decomposition, or 126 K (24%; +37 K) with graphite, against 86 K. Temperatures outside 50 to 650 °C count as those ends, and without graphite 9 of the 15 precursors didn't decompose below 650 °C. Most of the processes that grew the metal burn the ligands of Ru, Rh or Ir, and none confirms the model's growth from a chloride, or of a silicide or an aluminide.", "Against the tabulated enthalpies of 26 whole reactions of 12 precursors (halides, carbonyls and RuO₄), for each molecule of precursor, the mean absolute error was 1.57 eV (47% of the mean size) in rev-vdW-DF2, 1.59 (47%) in r²SCAN+rVV10, 1.94 (57%) in optB88-vdW and 1.76 (52%) in RPBE. Every one was too far uphill in every method, so the methods' spread doesn't show this error. VASP repeated three of them in all but RPBE, and was a further 0.05 to 0.36 eV uphill (2% to 13% of the error). In rev-vdW-DF2, 93 differences between them of over 0.3 eV (5.1 on average) were 15% off, and 95% had the right sign. So rev-vdW-DF2 missed our pass mark (0.5 eV and 15%). For 3 that burn two precursors' ligands, the mean absolute error was 5.53 eV (8.9% of the mean size) in rev-vdW-DF2, 4.46 (7.1%) in r²SCAN+rVV10, 5.67 (9.1%) in optB88-vdW and 4.88 (7.8%) in RPBE. So rev-vdW-DF2 missed our pass mark (the same).", "Against 15 barriers of small molecules on Ru, Rh, Ir and NiAl, derived from measurements (three are those of functionals that match molecular beams, one of them RPBE), the mean absolute error was 0.41 eV (46% of the mean size) in rev-vdW-DF2, 0.50 (55%) in r²SCAN+rVV10, 0.35 (39%) in optB88-vdW and 0.16 (18%) in RPBE. On average rev-vdW-DF2 put the 7 from the gas 0.56 eV (77%) too low, the 5 splittings on the surface 0.29 eV (31%) too low and the 3 recombinations 0.28 eV (22%) too high. In rev-vdW-DF2, 29 differences between them of over 0.2 eV (0.87 on average) were 58% off, and 86% had the right sign. So rev-vdW-DF2 missed our pass mark (0.2 eV and 25%, with differences under 50% off and 85% right in sign). RPBE met it. Trends between faces are barely tested. No measured case had a halogen, a precursor or a large ligand, or was on Mo or a silicide.", "Against 9 binding energies of H, O and small molecules on Ru, Rh and Ir, derived from measurements, the mean absolute error was 0.33 eV (29% of the mean size) in rev-vdW-DF2, 0.49 (43%) in r²SCAN+rVV10, 0.33 (29%) in optB88-vdW and 0.29 (25%) in RPBE. In rev-vdW-DF2, all of them were too strong. RPBE's error is mostly that of NH₃ and two alkanes, which it binds too weakly or not at all. In rev-vdW-DF2, 7 differences between them of over 0.2 eV (0.61 on average) were 25% off, and 100% had the right sign. So rev-vdW-DF2 missed our pass mark (0.2 eV and 25%, with differences under 50% off and 85% right in sign). Trends between faces are barely tested. No measured case had a halogen, a precursor or a large ligand, or was on Mo or a compound."], "this_network": {"fragments": 80, "steps": {"with a saddle": 116, "with no saddle on their lowest proposed path": 2, "with an estimated top": 1}, "layers": 17}, "how_steps_are_given": "Each functional's list is the reaction energy and the barrier (electronic, in eV), and log10 of the rate constant per second at 200, 300 and 400 °C. All are for the bare face, and count from reactants that lie apart, so crowding changes them. A rate is the constant times each reactant's coverage, and a landing's is for one site at its dose's pressure. The bonds and the prefactor are rev-vdW-DF2's, and the prefactor goes with the electronic barrier at 300 °C. The lists of fastest steps rank only scissions, chosen transfers and desorption, and not additions or most other reverse steps, which may be faster.", "cycle": {"simulation": "rev-vdW-DF2's at 450 °C", "outcome": "self-limited growth, with solid C favoured", "its last cycle's balance for each Ru atom, to two figures, without traces but with side reactions, which an endless supply of gas can make huge": "Ru(dmbd)(CO)3(g) + 3.9e+06 NH3(g) → Ru(s) + 0.11 dmbd(g) + 5.4 HCN(g) + 3 CO(g) + 5.9e+06 H2(g) + 2e+06 N2(g)", "route": "One closed route along that cycle's net flows, for one unit of Ru. Others run beside it, so its net reaction needn't be the balance.", "net": {"reaction": "Ru(dmbd)(CO)3(g) + 6 NH3(g) → Ru(s) + 6 HCN(g) + 3 CO(g) + 11 H2(g)", "electronic energy, and free energy at 200, 300 and 400 °C with each gas at 1 bar, in eV": {"rev-vdW-DF2": [16.32, 5.31, 3.57, 1.82], "r²SCAN+rVV10": [18.08, 7.07, 5.34, 3.58], "optB88-vdW": [15.61, 4.6, 2.87, 1.11], "RPBE": [15.17, 4.16, 2.42, 0.66]}, "agreement": "The functionals agree on the sign at 300 °C, where they differ by up to 2.92 eV, or 82% of its mean size.", "by_other_methods": {"about": "Enthalpy at 298 K, partly from measurement. The gases and the solid's free atoms are in each method, in Gaussians, with rev-vdW-DF2's vibrations. The atoms condense by their elements' measured enthalpies of sublimation (CRC Handbook, 2000), and a compound forms from its elements in rev-vdW-DF2. It has no spin–orbit coupling, whose lowering of a heavy atom would put deposition further downhill. No rate or simulation uses it. Against the tabulated enthalpies of 12 reductions of gaseous halides and oxides by H₂, the mean absolute error was 0.46 eV (20% of the mean size) in ωB97M-V, 0.55 (23%) in ωB97M(2) and 0.35 (15%) in CCSD(T). So ωB97M-V missed our pass mark (0.5 eV and 15%). On the 26 reactions by which the slabs' methods were checked, the mean absolute error was 0.72 eV (21% of the mean size) in ωB97M-V, 0.85 (25%) in ωB97M(2) and 0.32 (9.4%) in CCSD(T). On the 3 that burn ligands, the mean absolute error was 1.68 eV (2.7% of the mean size) in ωB97M-V, 1.68 (2.7%) in ωB97M(2) and 0.32 (2.1%) in CCSD(T) (on the 1 that gave a value). No scored case had Rh or Ir.", "enthalpy_at_25_°C_eV": {"CCSD(T)": 12.42, "ωB97M-V": 12.8, "ωB97M(2)": 13.2}}}, "doses": [{"dose": "Ru(dmbd)(CO)3", "sum": "Ru(dmbd)(CO)3(g) → Ru(s) + 3 CO(g) + 5 H2(g) + 3 C2*", "steps": [{"step": "Ru(dmbd)(CO)3(g) → Ru(dmbd)(CO)3*", "rev-vdW-DF2": [-4.85, 0.0, 3.7, 3.7, 3.6], "r²SCAN+rVV10": [-5.6, 0.0, 3.7, 3.7, 3.6], "optB88-vdW": [-4.67, 0.0, 3.7, 3.7, 3.6], "RPBE": [-1.89, 0.0, 3.7, 3.7, 3.6]}, {"step": "Ru(dmbd)(CO)3* → Ru(CH3C(CH2)C(CH2)CH2)(CO)3* + H*", "rev-vdW-DF2": [-0.22, 0.42, 9.3, 9.9, 10.3], "r²SCAN+rVV10": [-0.27, 0.39, 9.6, 10.1, 10.4], "optB88-vdW": [-0.06, 0.55, 7.9, 8.7, 9.2], "RPBE": [0.19, 0.64, 6.9, 7.9, 8.6], "bonds_at_the_saddle": "C–H 1.47 Å", "log10_prefactor": 13.5}, {"step": "Ru(CH3C(CH2)C(CH2)CH2)(CO)3* → Ru(CO)3* + CH3C(CH2)C(CH2)CH2*", "note": "Its top isn't a converged saddle, but is held where a learned potential's was.", "rev-vdW-DF2": [-0.92, 0.0, 13.0, 13.1, 13.1], "r²SCAN+rVV10": [-1.01, 0.0, 13.0, 13.1, 13.1], "optB88-vdW": [-1.03, 0.0, 13.0, 13.1, 13.1], "RPBE": [-1.57, 0.0, 13.0, 13.1, 13.1], "log10_prefactor": 13.1}, {"step": "CH3C(CH2)C(CH2)CH2* → CH3C(CH)C(CH2)CH2* + H*", "rev-vdW-DF2": [-0.15, 0.59, 7.8, 8.7, 9.3], "r²SCAN+rVV10": [-0.16, 0.67, 7.0, 8.0, 8.8], "optB88-vdW": [-0.08, 0.63, 7.3, 8.3, 9.0], "RPBE": [-0.06, 0.72, 6.4, 7.6, 8.4], "bonds_at_the_saddle": "C–H 1.62 Å", "log10_prefactor": 13.9}, {"step": "CH3C(CH)C(CH2)CH2* → CH3C(C)C(CH2)CH2* + H*", "rev-vdW-DF2": [-0.64, 0.16, 12.6, 12.8, 12.9], "r²SCAN+rVV10": [-0.74, 0.11, 13.0, 13.1, 13.1], "optB88-vdW": [-0.61, 0.23, 11.9, 12.2, 12.3], "RPBE": [-0.49, 0.33, 10.8, 11.3, 11.6], "bonds_at_the_saddle": "C–H 1.42 Å", "log10_prefactor": 14.2}, {"step": "CH3C(C)C(CH2)CH2* → CH3C(C)C(CH)CH2* + H*", "rev-vdW-DF2": [0.21, 1.02, 3.3, 5.0, 6.2], "r²SCAN+rVV10": [0.15, 1.09, 2.6, 4.4, 5.7], "optB88-vdW": [0.42, 1.1, 2.5, 4.4, 5.7], "RPBE": [0.33, 1.04, 3.1, 4.8, 6.1], "bonds_at_the_saddle": "C–H 1.64 Å", "log10_prefactor": 14.0}, {"step": "CH3C(C)C(CH)CH2* → CH3C(C)C(C)CH2* + H*", "rev-vdW-DF2": [-0.82, 0.01, 13.0, 13.1, 13.1], "r²SCAN+rVV10": [-0.87, 0.01, 13.0, 13.1, 13.1], "optB88-vdW": [-0.86, 0.01, 13.0, 13.1, 13.1], "RPBE": [-0.84, 0.01, 13.0, 13.1, 13.1], "bonds_at_the_saddle": "C–H 1.41 Å", "log10_prefactor": 13.1}, {"step": "CH3C(C)C(C)CH2* → CH2C(C)C(C)CH2* + H*", "rev-vdW-DF2": [-0.15, 0.79, 5.8, 7.1, 7.9], "r²SCAN+rVV10": [-0.23, 0.79, 5.7, 7.0, 7.8], "optB88-vdW": [-0.09, 0.86, 5.0, 6.4, 7.3], "RPBE": [0.11, 1.03, 3.3, 4.9, 6.1], "bonds_at_the_saddle": "C–H 1.55 Å", "log10_prefactor": 14.0}, {"step": "CH2C(C)C(C)CH2* → 2 CH2CC*", "rev-vdW-DF2": [-0.51, 0.89, 4.3, 5.9, 7.0], "r²SCAN+rVV10": [-0.59, 0.98, 3.3, 5.1, 6.4], "optB88-vdW": [-0.54, 0.87, 4.5, 6.1, 7.2], "RPBE": [-0.68, 0.81, 5.1, 6.6, 7.6], "bonds_at_the_saddle": "C–C 1.98 Å", "log10_prefactor": 13.7}, {"step": "Ru(CO)3* → Ru(CO)2* + CO*", "rev-vdW-DF2": [-0.32, 0.03, 12.9, 13.0, 13.0], "r²SCAN+rVV10": [-0.32, 0.05, 12.7, 12.8, 12.9], "optB88-vdW": [-0.2, 0.03, 13.0, 13.0, 13.1], "RPBE": [-0.12, 0.01, 13.0, 13.1, 13.1], "bonds_at_the_saddle": "Ru–C 2.19 Å", "log10_prefactor": 13.3}, {"step": "Ru(CO)2* → Ru(CO)* + CO*", "rev-vdW-DF2": [-0.23, 0.05, 11.8, 12.0, 12.0], "r²SCAN+rVV10": [-0.3, 0.03, 12.1, 12.2, 12.2], "optB88-vdW": [-0.16, 0.02, 12.1, 12.2, 12.2], "RPBE": [0.05, 0.05, 11.8, 11.9, 12.0], "bonds_at_the_saddle": "Ru–C 2.24 Å", "log10_prefactor": 12.4}, {"step": "CH2CC* → CHCC* + H*", "times": "2", "rev-vdW-DF2": [0.16, 0.85, 5.6, 7.0, 8.0], "r²SCAN+rVV10": [0.1, 0.86, 5.6, 7.0, 8.0], "optB88-vdW": [0.21, 0.94, 4.7, 6.3, 7.4], "RPBE": [0.24, 0.93, 4.9, 6.4, 7.5], "bonds_at_the_saddle": "C–H 1.56 Å", "log10_prefactor": 14.5}, {"step": "CHCC* → C2* + CH*", "times": "2", "rev-vdW-DF2": [-0.59, 1.07, 2.0, 3.9, 5.2], "r²SCAN+rVV10": [-0.72, 1.1, 1.6, 3.6, 5.0], "optB88-vdW": [-0.48, 1.13, 1.3, 3.3, 4.8], "RPBE": [-0.44, 1.18, 0.7, 2.9, 4.4], "bonds_at_the_saddle": "C–C 2.01 Å", "log10_prefactor": 13.3}, {"step": "Ru(CO)* → Ru* + CO*", "rev-vdW-DF2": [-0.05, 0.19, 10.5, 10.8, 11.1], "r²SCAN+rVV10": [-0.1, 0.19, 10.5, 10.8, 11.1], "optB88-vdW": [-0.01, 0.19, 10.5, 10.9, 11.1], "RPBE": [0.27, 0.27, 9.6, 10.1, 10.5], "bonds_at_the_saddle": "Ru–O 2.94 Å", "log10_prefactor": 12.5}, {"step": "CO* → CO(g)", "times": "3", "rev-vdW-DF2": [2.17, 2.17, -6.0, -2.1, 0.7], "r²SCAN+rVV10": [2.4, 2.4, -8.5, -4.1, -1.1], "optB88-vdW": [2.03, 2.03, -4.6, -0.9, 1.7], "RPBE": [1.42, 1.42, 2.0, 4.5, 6.3], "log10_prefactor": 17.0}, {"step": "CH* → C* + H*", "times": "2", "rev-vdW-DF2": [-0.01, 0.87, 5.1, 6.5, 7.5], "r²SCAN+rVV10": [-0.07, 0.88, 5.0, 6.5, 7.5], "optB88-vdW": [0.03, 0.93, 4.4, 6.0, 7.1], "RPBE": [0.01, 0.92, 4.6, 6.1, 7.2], "bonds_at_the_saddle": "C–H 1.57 Å", "log10_prefactor": 14.2}, {"step": "2 C* → C2*", "rev-vdW-DF2": [-0.15, 1.61, -4.4, -1.4, 0.7], "r²SCAN+rVV10": [-0.09, 1.7, -5.4, -2.3, 0.0], "optB88-vdW": [-0.25, 1.46, -2.9, -0.1, 1.8], "RPBE": [-0.17, 1.54, -3.7, -0.8, 1.2], "bonds_at_the_saddle": "C–C 2.25 Å", "log10_prefactor": 12.7}, {"step": "2 H* → H2*, with no saddle by assumption", "times": "5", "note": "Many starts of H2* fell apart as they relaxed on the learned potential PET-MAD, so the simulation lets it split and rejoin with no saddle, beside any path that has one. DFT didn't test that.", "reaction_energy_eV": {"rev-vdW-DF2": 0.68, "r²SCAN+rVV10": 0.75, "optB88-vdW": 0.67, "RPBE": 0.64}}, {"step": "H2* → H2(g)", "times": "5", "rev-vdW-DF2": [0.61, 0.61, 7.9, 9.0, 9.7], "r²SCAN+rVV10": [0.76, 0.76, 6.3, 7.6, 8.5], "optB88-vdW": [0.55, 0.55, 8.5, 9.5, 10.1], "RPBE": [0.41, 0.41, 10.0, 10.7, 11.1], "log10_prefactor": 14.3}, {"step": "Ru* → Ru(s)", "reaction_energy_eV": {"rev-vdW-DF2": -0.42, "r²SCAN+rVV10": -0.42, "optB88-vdW": -0.39, "RPBE": -0.36}}]}, {"dose": "NH3", "sum": "6 NH3(g) + 3 C2* → 6 HCN(g) + 6 H2(g)", "steps": [{"step": "NH3(g) → NH3*", "times": "6", "rev-vdW-DF2": [-1.35, 0.0, 5.3, 5.2, 5.2], "r²SCAN+rVV10": [-1.48, 0.0, 5.3, 5.2, 5.2], "optB88-vdW": [-1.33, 0.0, 5.3, 5.2, 5.2], "RPBE": [-0.85, 0.0, 5.3, 5.2, 5.2]}, {"step": "C2* → 2 C*", "times": "3", "rev-vdW-DF2": [0.15, 1.76, -5.7, -2.5, -0.2], "r²SCAN+rVV10": [0.09, 1.8, -6.2, -2.9, -0.6], "optB88-vdW": [0.25, 1.71, -5.2, -2.1, 0.1], "RPBE": [0.17, 1.71, -5.3, -2.1, 0.1], "bonds_at_the_saddle": "C–C 2.25 Å", "log10_prefactor": 12.9}, {"step": "NH3* → NH2* + H*", "times": "6", "rev-vdW-DF2": [-0.58, 0.84, 4.9, 6.2, 7.1], "r²SCAN+rVV10": [-0.64, 0.86, 4.7, 6.0, 6.9], "optB88-vdW": [-0.56, 0.89, 4.4, 5.8, 6.8], "RPBE": [-0.51, 0.94, 3.9, 5.3, 6.4], "bonds_at_the_saddle": "N–H 1.43 Å", "log10_prefactor": 13.6}, {"step": "NH2* → NH* + H*", "times": "6", "rev-vdW-DF2": [-0.06, 1.15, 3.1, 4.8, 6.1], "r²SCAN+rVV10": [-0.09, 1.19, 2.6, 4.5, 5.8], "optB88-vdW": [0.01, 1.24, 2.1, 4.0, 5.4], "RPBE": [0.1, 1.33, 1.1, 3.2, 4.7], "bonds_at_the_saddle": "N–H 1.51 Å", "log10_prefactor": 14.9}, {"step": "NH* → H* + N*", "times": "6", "rev-vdW-DF2": [-0.24, 1.06, 3.2, 5.0, 6.2], "r²SCAN+rVV10": [-0.35, 1.07, 3.2, 4.9, 6.2], "optB88-vdW": [-0.27, 1.06, 3.2, 4.9, 6.2], "RPBE": [-0.24, 1.09, 2.9, 4.7, 5.9], "bonds_at_the_saddle": "N–H 1.45 Å", "log10_prefactor": 14.3}, {"step": "C* + N* → CN*", "times": "6", "rev-vdW-DF2": [0.02, 1.43, -2.2, 0.5, 2.4], "r²SCAN+rVV10": [0.12, 1.58, -3.7, -0.8, 1.3], "optB88-vdW": [-0.02, 1.38, -1.6, 1.0, 2.8], "RPBE": [0.02, 1.41, -1.9, 0.7, 2.5], "bonds_at_the_saddle": "C–N 2.04 Å", "log10_prefactor": 13.1}, {"step": "CN* + H* → HCN*", "times": "6", "rev-vdW-DF2": [0.41, 0.75, 5.1, 6.5, 7.5], "r²SCAN+rVV10": [0.48, 0.79, 4.7, 6.2, 7.2], "optB88-vdW": [0.4, 0.78, 4.8, 6.2, 7.2], "RPBE": [0.46, 0.76, 5.0, 6.4, 7.4], "bonds_at_the_saddle": "C–H 1.50 Å", "log10_prefactor": 13.1}, {"step": "HCN* → HCN(g)", "times": "6", "rev-vdW-DF2": [2.68, 2.68, -11.1, -6.2, -2.7], "r²SCAN+rVV10": [2.94, 2.94, -13.8, -8.4, -4.7], "optB88-vdW": [2.5, 2.5, -9.2, -4.6, -1.4], "RPBE": [1.76, 1.76, -1.3, 1.9, 4.2], "log10_prefactor": 17.4}, {"step": "2 H* → H2*, with no saddle by assumption", "times": "6", "values": "as above"}, {"step": "H2* → H2(g)", "times": "6", "values": "as above"}]}]}, "competing_reactions": {"fastest_steps_of_each_reactant_and_ligand": {"Ru(dmbd)(CO)3*": [{"step": "Ru(dmbd)(CO)3* → Ru(dmbd)(CO)2* + CO*", "rev-vdW-DF2": [-1.1, 0.03, 12.4, 12.3, 12.3], "r²SCAN+rVV10": [-1.21, 0.0, 13.0, 12.9, 12.8], "optB88-vdW": [-1.04, 0.09, 11.7, 11.7, 11.8], "RPBE": [-1.01, 0.25, 10.0, 10.4, 10.6], "bonds_at_the_saddle": "Ru–O 2.57 Å", "log10_prefactor": 12.6}, {"step": "Ru(dmbd)(CO)3* → Ru(CH3C(CH2)C(CH2)CH2)(CO)3* + H*", "values": "as above"}, {"step": "Ru(dmbd)(CO)3* → Ru(CH3C(CH)C(CH2)CH3)(CO)3* + H*", "rev-vdW-DF2": [-0.71, 0.59, 8.2, 9.1, 9.8], "r²SCAN+rVV10": [-0.71, 0.62, 8.0, 8.9, 9.6], "optB88-vdW": [-0.64, 0.63, 7.9, 8.8, 9.5], "RPBE": [-0.88, 0.6, 8.2, 9.1, 9.7], "bonds_at_the_saddle": "C–H 1.69 Å", "log10_prefactor": 14.4}, {"step": "Ru(dmbd)(CO)3* → Ru(dmbd)(CO)3(g)", "rev-vdW-DF2": [4.85, 4.85, -32.1, -23.0, -16.7], "r²SCAN+rVV10": [5.6, 5.6, -40.0, -29.6, -22.3], "optB88-vdW": [4.67, 4.67, -30.2, -21.5, -15.4], "RPBE": [1.89, 1.89, -0.5, 3.0, 5.5], "log10_prefactor": 19.6}], "NH3*": [{"step": "NH3* + N* → NH2* + NH*", "rev-vdW-DF2": [-0.33, 0.78, 5.1, 6.3, 7.1], "r²SCAN+rVV10": [-0.29, 0.82, 4.7, 5.9, 6.8], "optB88-vdW": [-0.29, 0.83, 4.6, 5.9, 6.7], "RPBE": [-0.27, 0.97, 3.1, 4.6, 5.7], "bonds_at_the_saddle": "N–H 1.21 Å, N–H 1.41 Å", "log10_prefactor": 13.1}, {"step": "NH3* → NH2* + H*", "values": "as above"}, {"step": "NH3* + O* → NH2* + OH*", "rev-vdW-DF2": [-0.18, 1.0, 3.1, 4.7, 5.8], "r²SCAN+rVV10": [-0.21, 1.07, 2.3, 4.0, 5.3], "optB88-vdW": [-0.18, 0.99, 3.2, 4.7, 5.9], "RPBE": [-0.18, 0.9, 4.1, 5.5, 6.5], "bonds_at_the_saddle": "N–H 1.45 Å, H–O 1.12 Å", "log10_prefactor": 13.5}, {"step": "NH3* → NH3(g)", "rev-vdW-DF2": [1.35, 1.35, 1.7, 4.0, 5.6], "r²SCAN+rVV10": [1.48, 1.48, 0.3, 2.8, 4.6], "optB88-vdW": [1.33, 1.33, 1.9, 4.1, 5.7], "RPBE": [0.85, 0.85, 7.1, 8.4, 9.3], "log10_prefactor": 15.8}], "dmbd*": [{"step": "dmbd* → CH3C(CH2)C(CH2)CH2* + H*", "rev-vdW-DF2": [-0.21, 0.55, 8.1, 8.9, 9.5], "r²SCAN+rVV10": [-0.3, 0.54, 8.2, 9.0, 9.5], "optB88-vdW": [-0.1, 0.65, 7.1, 8.0, 8.7], "RPBE": [0.02, 0.72, 6.3, 7.4, 8.2], "bonds_at_the_saddle": "C–H 1.47 Å", "log10_prefactor": 13.7}, {"step": "dmbd* → CH3C(CH)C(CH2)CH3* + H*", "rev-vdW-DF2": [0.17, 0.86, 5.5, 6.8, 7.8], "r²SCAN+rVV10": [0.1, 0.91, 4.9, 6.4, 7.4], "optB88-vdW": [0.36, 0.9, 5.0, 6.4, 7.5], "RPBE": [0.52, 0.88, 5.3, 6.7, 7.7], "bonds_at_the_saddle": "C–H 1.75 Å", "log10_prefactor": 14.4}, {"step": "dmbd* → dmbd(g)", "rev-vdW-DF2": [3.17, 3.17, -15.5, -9.7, -5.7], "r²SCAN+rVV10": [3.59, 3.59, -20.0, -13.4, -8.8], "optB88-vdW": [3.1, 3.1, -14.8, -9.1, -5.1], "RPBE": [1.66, 1.66, 0.5, 3.5, 5.6], "log10_prefactor": 18.2}], "CO*": [{"step": "CO* → C* + O*", "rev-vdW-DF2": [-0.33, 0.89, 3.5, 5.1, 6.2], "r²SCAN+rVV10": [-0.4, 0.94, 3.0, 4.7, 5.9], "optB88-vdW": [-0.28, 0.9, 3.3, 5.0, 6.1], "RPBE": [-0.35, 0.93, 3.1, 4.8, 6.0], "bonds_at_the_saddle": "C–O 1.93 Å", "log10_prefactor": 13.0}, {"step": "CO* → CO(g)", "values": "as above"}]}, "the_precursor_alone": {"about": "One dose and purge of the precursor on the clean face at 400 °C, in rev-vdW-DF2's simulation.", "gases_given_off_less_taken_up_per_nm2": {"H2(g)": 15, "CO(g)": 9.8, "Ru(dmbd)(CO)3(g)": -3.3, "dmbd(g)": 0.33, "CO2(g)": 0.026}, "left_on_each_nm2": {"C2*": 8.9}, "one_of_its_routes": "Ru(dmbd)(CO)3(g) → Ru(s) + 3 CO(g) + 5 H2(g) + 3 C2*", "steps": [{"step": "Ru(dmbd)(CO)3(g) → Ru(dmbd)(CO)3*", "values": "as above"}, {"step": "Ru(dmbd)(CO)3* → Ru(dmbd)(CO)2* + CO*", "values": "as above"}, {"step": "Ru(dmbd)(CO)2* → Ru(dmbd)(CO)* + CO*", "note": "Its lowest proposed path had no saddle. Any further barrier is the height of a pose on that path over the lowest one.", "rev-vdW-DF2": [-0.12, 0.0, 12.9, 12.9, 12.9], "r²SCAN+rVV10": [-0.16, 0.04, 12.4, 12.5, 12.6], "optB88-vdW": [-0.01, 0.0, 12.3, 12.3, 12.4], "RPBE": [0.04, 0.04, 11.8, 11.9, 12.0], "log10_prefactor": 12.9}, {"step": "Ru(dmbd)(CO)* → Ru(dmbd)* + CO*", "rev-vdW-DF2": [-0.14, 0.27, 10.6, 11.1, 11.5], "r²SCAN+rVV10": [-0.17, 0.29, 10.4, 11.0, 11.4], "optB88-vdW": [-0.08, 0.25, 10.8, 11.3, 11.7], "RPBE": [0.06, 0.16, 11.8, 12.1, 12.4], "bonds_at_the_saddle": "Ru–C 2.84 Å", "log10_prefactor": 13.5}, {"step": "Ru(dmbd)* → Ru(CH3C(CH2)C(CH2)CH2)* + H*", "rev-vdW-DF2": [-0.6, 0.38, 10.0, 10.5, 10.9], "r²SCAN+rVV10": [-0.65, 0.41, 9.7, 10.3, 10.7], "optB88-vdW": [-0.56, 0.49, 8.9, 9.6, 10.1], "RPBE": [-0.5, 0.44, 9.4, 10.0, 10.5], "bonds_at_the_saddle": "C–H 1.57 Å", "log10_prefactor": 13.9}, {"step": "Ru(CH3C(CH2)C(CH2)CH2)* → Ru* + CH3C(CH2)C(CH2)CH2*", "rev-vdW-DF2": [0.2, 0.78, 5.5, 6.9, 7.9], "r²SCAN+rVV10": [0.2, 0.82, 5.1, 6.6, 7.6], "optB88-vdW": [0.23, 0.85, 4.8, 6.3, 7.4], "RPBE": [0.23, 0.9, 4.3, 5.9, 7.0], "bonds_at_the_saddle": "Ru–C 3.06 Å", "log10_prefactor": 13.8}, {"step": "CH3C(CH2)C(CH2)CH2* → CH3C(CH)C(CH2)CH2* + H*", "values": "as above"}, {"step": "CH3C(CH)C(CH2)CH2* → CH3C(C)C(CH2)CH2* + H*", "values": "as above"}, {"step": "CH3C(C)C(CH2)CH2* → CH3C(C)C(CH)CH2* + H*", "values": "as above"}, {"step": "CH3C(C)C(CH)CH2* → CH3C(C)C(C)CH2* + H*", "values": "as above"}, {"step": "CH3C(C)C(C)CH2* → CH2C(C)C(C)CH2* + H*", "values": "as above"}, {"step": "CH2C(C)C(C)CH2* → 2 CH2CC*", "values": "as above"}, {"step": "CH2CC* → CHCC* + H*", "times": "2", "values": "as above"}, {"step": "CHCC* → C2* + CH*", "times": "2", "values": "as above"}, {"step": "CO* → CO(g)", "times": "3", "values": "as above"}, {"step": "CH* → C* + H*", "times": "2", "values": "as above"}, {"step": "2 C* → C2*", "values": "as above"}, {"step": "2 H* → H2*, with no saddle by assumption", "times": "5", "values": "as above"}, {"step": "H2* → H2(g)", "times": "5", "values": "as above"}, {"step": "Ru* → Ru(s)", "values": "as above"}]}, "by_thermodynamics": {"about": "Each reactant's most favourable overall reaction by itself or with the film, whatever its rate, among the calculated solids and this network's gases, by rev-vdW-DF2's free energy at 300 °C.", "Ru(dmbd)(CO)3": {"reaction": "Ru(dmbd)(CO)3(g) → Ru(s) + 5 C(s) + 3/2 CO2(g) + 5/2 CH4(g)", "electronic energy, and free energy at 200, 300 and 400 °C with each gas at 1 bar, in eV": {"rev-vdW-DF2": [-3.3, -4.96, -5.27, -5.58], "r²SCAN+rVV10": [-3.36, -5.02, -5.33, -5.63], "optB88-vdW": [-3.24, -4.9, -5.21, -5.51], "RPBE": [-2.76, -4.42, -4.73, -5.03]}, "agreement": "The functionals agree on the sign at 300 °C, where they differ by up to 0.60 eV, or 12% of its mean size."}, "NH3": {"reaction": "NH3(g) → 3/2 H2(g) + 1/2 N2(g)", "electronic energy, and free energy at 200, 300 and 400 °C with each gas at 1 bar, in eV": {"rev-vdW-DF2": [0.84, -0.01, -0.12, -0.24], "r²SCAN+rVV10": [0.99, 0.14, 0.03, -0.09], "optB88-vdW": [0.77, -0.08, -0.19, -0.31], "RPBE": [0.8, -0.05, -0.16, -0.28]}, "agreement": "The functionals disagree on the sign at 300 °C, where they differ by up to 0.22 eV, or 176% of its mean size."}}, "decomposition_in_the_gas": {"method": "Single points in Gaussian bases in our DFT code, on PBE0-D3(BJ) structures, for the single steps that a search with the learned potential OrbMol-v2 found likeliest. Saddles have transition-state theory's rates, and bonds that break without one a ceiling, from rejoining at every collision. The rates are for 10 Pa of the vapour in 100 Pa of N2, and are forward ones alone, so less is lost where the products rejoin. Surfaces, chains and routes of several steps aren't counted, and can be far faster. Against 5 measured rates of silanes' and aluminium alkyls' eliminations at high pressure, the rates were off by a mean factor of 18.1 in ωB97M-V, 19.8 in PBE0-D3(BJ) and 86.0 in r²SCAN-D4. As free-energy barriers, in ωB97M-V, 8 differences between them of over 0.2 eV (0.68 on average) were 29% off, and 100% had the right sign. So ωB97M-V missed our pass mark (tenfold, with differences under 50% off and 85% right in sign). No transition metal's rate was checked, nor the slowing at low pressure. These rates aren't in the simulation.", "Ru(dmbd)(CO)3": {"fastest_at_400_°C": "Ru(dmbd)(CO)3 → Ru(dmbd)(CO)2 + CO", "log10 of a ceiling on the calculated channels' forward rate per second at 200, 300 and 400 °C": {"ωB97M-V": [0.7, 3.8, 5.8], "PBE0-D3(BJ)": [-1.4, 2.1, 4.5], "r²SCAN-D4": [-1.9, 1.7, 4.2], "ωB97M(2)": [-1.0, 2.4, 4.8], "CCSD(T)": [0.2, 3.4, 5.5]}}, "NH3": {"fastest_at_400_°C": "NH3 → NH2 + H", "log10 of a ceiling on the calculated channels' forward rate per second at 200, 300 and 400 °C": {"ωB97M-V": [-38.2, -29.6, -23.6], "PBE0-D3(BJ)": [-36.8, -28.6, -22.7], "r²SCAN-D4": [-36.3, -28.1, -22.3], "ωB97M(2)": [-38.4, -29.8, -23.8], "CCSD(T)": [-37.9, -29.4, -23.5]}}}}, "simulated_growth": {"about": "Simulated every 25 °C. Growth is the metal's atoms a nm² in the last cycle, and counts from 0.15. It's unlimited, as in chemical vapour deposition, if it's over 30 or if a dose of the precursor by itself still deposits over a quarter as much after 200 to 1,900 s of it, on the shared steps, which lack any traps or routes that this cycle's add. That deposit may then still be changing, by tenfold or more. What one reactant deposits otherwise is named at about that share, and etching is a net loss of the metal. Such rates assume an endless supply of gas. Self-limited growth needn't be saturated, since the cycle may clear the residues that stop a reactant by itself. A window is where growth is self-limited, the metal's share of the deposit is within 9 at.% of the film's, the precursor doesn't go on depositing with its residues, and no foreign solid is named. One is named only if it's favoured at the end of every dose (in unlimited growth, of the precursor's), among the elements and the incomplete set of compounds, nearly all binary, that were calculated. The face also has to hold over one atom a nm² of each of its foreign elements, even if only in whole ligands, so a solid may be favoured within a window too. Of several, the one that gains most for each of its atoms is named, though another may be more stable. All four functionals put every checked deposition from a halide, a carbonyl or RuO4 too far uphill, by about half of its enthalpy's mean size, so a lack of growth, or etching, may be false even where they agree.", "doubt": "In the model all sites are alike, and each fragment and top has the best place that was found, so on this face every site can act as the step's edge, and the terraces have no paths of their own. As the precursor lands, a ligand already lets go of much of its hold on the metal, so its binding includes that, and its first barriers aren't those of the whole molecule. Whether a search finds such a form is partly chance, and can make similar precursors' binding differ by over 2 eV. The precursor's carbon has no sink in the model's main runs, so any that stays shuts the face, and limits the growth by assumption. A lack of deposition by the precursor alone, or a window's upper end, is therefore no sign that it's stable. In the other limit, if its carbon can also become graphite with no barrier, which may be too easy, the precursor alone first goes on depositing at 200 °C in rev-vdW-DF2. Only bare C atoms and chains become graphite, so any other fragments can jam the face, and delay that by over 100 K.", "rev-vdW-DF2": {"outcomes": {"50 to 425 °C": "no growth of Ru, with solid C favoured", "450 to 475 °C": "self-limited growth, with solid C favoured", "500 to 650 °C": "self-limited growth"}, "°C": [100, 150, 200, 250, 300, 350, 400], "Ru in a cycle": [0, 0, 0, 0, 0, 0, 0.0083], "Ru from the precursor alone, with no sink for its carbon": [0, 0, 0, 0, 0, 0, 0], "Ru from the precursor alone, if its residues can form solids, and its carbon graphite, with no barrier": [0, 0, 1.8, 4.0, 19, 190, 1700], "C left in broken ligands by its first dose": [18, 18, 18, 18, 18, 18, 18], "at_400_°C_where_the_cycles_give_no_growth": {"left_on_each_nm2": {"C2*": 8.9, "N*": 0.68}, "most_limiting_step": "CHC* → CH* + C*, in the dose and purge of NH3. Its barrier on the bare face is 1.33 eV. Made ten times faster both ways, it raises the growth a few cycles later from 0.0083 to 0.14, the most of 40 tried that pile up no residue. Over the last 20 of 200 more cycles the mean growth is 0.14 with that haste, and 0.0083 without."}}, "r²SCAN+rVV10": {"outcomes": {"50 to 475 °C": "no growth of Ru, with solid C favoured", "500 °C": "self-limited growth, with solid C favoured", "525 to 650 °C": "self-limited growth"}, "°C": [100, 150, 200, 250, 300, 350, 400], "Ru in a cycle": [0, 0, 0, 0, 0, 0, 0], "Ru from the precursor alone, with no sink for its carbon": [0, 0, 0, 0, 0, 0, 0], "Ru from the precursor alone, if its residues can form solids, and its carbon graphite, with no barrier": [0, 0, 0.012, 4.7, 7.0, 30, 240], "still_changing_in_the_last_cycle": "75 °C", "C left in broken ligands by its first dose": [9.9, 18, 18, 18, 18, 18, 18], "at_400_°C_where_the_cycles_give_no_growth": {"left_on_each_nm2": {"C2*": 9.1, "N*": 1.1}, "most_limiting_step": "CHC* → CH* + C*, in the dose and purge of NH3. Its barrier on the bare face is 1.33 eV. Made ten times faster both ways, it raises the growth a few cycles later from 0.0016 to 0.0065, the most of 38 tried that pile up no residue. Over the last 20 of 200 more cycles the mean growth is 0.0069 with that haste, and 0.0016 without."}}, "optB88-vdW": {"outcomes": {"50 to 400 °C": "no growth of Ru, with solid C favoured", "425 to 450 °C": "self-limited growth, with solid C favoured", "475 to 650 °C": "self-limited growth"}, "°C": [100, 150, 200, 250, 300, 350, 400], "Ru in a cycle": [0, 0, 0, 0, 0, 0, 0.051], "Ru from the precursor alone, with no sink for its carbon": [0, 0, 0, 0, 0, 0, 0], "Ru from the precursor alone, if its residues can form solids, and its carbon graphite, with no barrier": [0, 0, 2.0, 4.2, 17, 170, 1500], "earlier_cycles_that_did_grow_where_the_last_doesn't,_if_ten_or_more": {"50 °C": 22}, "C left in broken ligands by its first dose": [11, 18, 17, 17, 18, 18, 18], "at_400_°C_where_the_cycles_give_no_growth": {"left_on_each_nm2": {"C2*": 8.8, "N*": 0.7}, "most_limiting_step": "C2* → 2 C*, in the dose and purge of NH3. Its barrier on the bare face is 1.71 eV. Made ten times faster both ways, it raises the growth a few cycles later from 0.051 to 0.56, the most of 47 tried that pile up no residue. Over the last 20 of 200 more cycles the mean growth is 0.56 with that haste, and 0.051 without."}}, "RPBE": {"outcomes": {"50 to 350 °C": "no growth of Ru, with solid C favoured", "375 °C": "no growth of Ru", "400 to 650 °C": "self-limited growth"}, "°C": [100, 150, 200, 250, 300, 350, 400], "Ru in a cycle": [0, 0, 0, 0, 0, 0, 0.18], "Ru from the precursor alone, with no sink for its carbon": [0, 0, 0, 0, 0, 0, 0], "Ru from the precursor alone, if its residues can form solids, and its carbon graphite, with no barrier": [0, 0, 3.1, 7.4, 66, 980, 3900], "earlier_cycles_that_did_grow_where_the_last_doesn't,_if_ten_or_more": {"50 °C": 56, "75 °C": 11}, "C left in broken ligands by its first dose": [14, 17, 17, 17, 17, 16, 13], "at_375_°C_where_the_cycles_give_no_growth": {"left_on_each_nm2": {"C2*": 5.8, "N*": 1.1, "Ru*": 0.057}, "most_limiting_step": "C2* → 2 C*, in the dose and purge of NH3. Its barrier on the bare face is 1.71 eV. Made ten times faster both ways, it raises the growth a few cycles later from 0.046 to 0.42, the most of 37 tried that pile up no residue. Over the last 20 of 200 more cycles the mean growth is 0.42 with that haste, and 0.046 without."}}, "rev-vdW-DF2, if every adsorbate crowds every other": {"50 to 550 °C": "no growth of Ru, with solid C favoured", "575 to 600 °C": "self-limited growth, with solid C favoured", "625 to 650 °C": "self-limited growth"}}, "one_simulated_cycle": {"about": "Cycle 4 of rev-vdW-DF2's simulation at 450 °C, on each nm². Only the largest amounts are given.", "doses": [{"dose": "Ru(dmbd)(CO)3", "gases_given_off_less_taken_up": {"H2(g)": 1.0, "CO(g)": 0.7, "Ru(dmbd)(CO)3(g)": -0.23, "N2(g)": 0.067, "dmbd(g)": 0.025}, "left_after_its_purge": {"C2*": 8.9, "N*": 0.14}}, {"dose": "NH3", "gases_given_off_less_taken_up": {"H2(g)": 1400000, "NH3(g)": -910000, "N2(g)": 460000, "HCN(g)": 1.2}, "left_after_its_purge": {"C2*": 8.3, "N*": 0.27}}]}, "simulated_window_up_to_400_°C": {"rev-vdW-DF2": "none", "r²SCAN+rVV10": "none", "optB88-vdW": "none", "RPBE": "400 °C", "agreement": "The functionals disagree on whether there is one.", "rev-vdW-DF2, if every adsorbate crowds every other": "none", "what the precursor's own deposition leaves of each window if its carbon can also become graphite with no barrier": {"RPBE": "none"}}}